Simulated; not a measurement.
{"formula": "Cr2TeO6", "space_group": "P4_2/mnm", "property": "surface energy and band edges", "of": {"face": "(0 0 1)", "termination": "half a plane of TeO2, with CrO2 at 1.48 Å beneath it as cut"}, "method": {"name": "r²SCAN+U (U = 1 eV on Cr) on a slab, with HSE06 for the band edges that are marked so", "program": "dft", "known_error": "Magnets with a gap are untested, and on ten faces of other crystals ionisation energies were on average 0.8 eV too low in r²SCAN and 0.4 eV off in HSE06, and up to 1.7 and 1.1 too low. No slab in those tests had a U."}, "notes": ["The slab was started in the crystal's magnetic order, and no other was tried at the face.", "The band edges are the crystal's own, and leave out the face's states in the gap.", "The moments are sizes, for each element's outermost atoms, however deep those lie. Each is within a sphere whose radius is about 0.4 of its atom's shortest bond, so a change in that bond at the face changes the value by that alone.", "The cut leaves half of one plane on each side, and a face that ends in a whole plane can have very different values.", "The cut breaks 9.6 Cr–O (1.97 Å) and 9.6 Te–O (1.93 Å) bonds per nm², for the two new faces together.", "With a U, the d or f electrons at a face may have several states, and no other was sought.", "The slab is bare and stoichiometric. A learned potential (PET-OMat) chose its cut and starting positions, from which r²SCAN+U relaxed it, with its middle held. A reconstruction may have been missed.", "The values leave out spin–orbit coupling.", "The remaining notes are on the crystal's structure and ground state.", "In our tests on oxides, the gap in r²SCAN with a U missed measured ones by 0.5 eV on average, and was about as often too wide as too narrow.", "r²SCAN+U can choose the wrong magnetic order, or give one to a crystal that really has none."], "structure": {"cell": {"a": 4.561, "c": 9.029}, "sites": [["Cr", "4e", 0, 0, 0.335], ["Te", "2a", 0, 0, 0], ["O", "4f", 0.3002, 0.3002, 0], ["O", "8j", 0.3075, 0.3075, 0.3367]], "relaxed_in": "r²SCAN+U (U = 1 eV on Cr)", "starting_structure": "a measured one from the Crystallography Open Database", "slab": {"atoms": 108, "thickness_A": 27.1, "surface_cell": {"a": 4.56, "b": 9.12, "gamma": 90.0}}}, "values": {"surface_energy_J_per_m2": 1.77, "ionisation_energy_eV": 6.17, "electron_affinity_eV": 4.02, "ionisation_energy_hse06_eV": 7.17, "electron_affinity_hse06_eV": 3.68, "gap_at_face_eV": 1.21, "filled_surface_states_above_valence_top_eV": 0.34, "empty_surface_states_below_conduction_bottom_eV": 0.61, "tensile_surface_stress_averaged_over_directions_N_per_m": 0.9, "outer_atoms_move_out_from_slab_middle_A": {"Te": -0.09, "O": -0.17}, "moment_within_spheres_of_topmost_atoms_μB": {"Cr": 1.49}, "their_moment_within_spheres_in_the_crystal_μB": {"Cr": 2.4}}, "ground_state": {"method": "r²SCAN+U", "program": "dft", "energy_above_hull_meV_per_atom": 0, "magnetic_order": "antiferromagnetic"}, "notes_on_the_results": {"notes": ["Another cut of this face gives 1.93 J/m²."]}, "run_times": {"this_property": ["The learned potential PET-OMat, first guess at the structure, which DFT may not use (18 atoms): 8 s on 4 vCPUs (AMD EPYC).", "The learned potential PET-OMat, screening and relaxations of candidate slabs, 4 runs: from 67 s (at most 96 atoms, 1 face) to 4.5 min (at most 96 atoms, 10 faces) on 16 vCPUs, summing to 9.2 min.", "r²SCAN+U relaxation in a fixed cell (72 atoms, 6 k-points, spin-polarised, cell with vacuum, 7 steps): 65 s on 16 vCPUs (AMD EPYC).", "r²SCAN+U relaxation in a fixed cell (54 atoms, 8 k-points, spin-polarised, cell with vacuum, 6 steps): 6.1 min on 4 vCPUs (Intel Xeon Platinum 8488C).", "r²SCAN+U single point (72 atoms, 20 k-points, spin-polarised, cell with vacuum): 84 s on 16 vCPUs (AMD EPYC).", "r²SCAN+U single point, 3 runs (spin-polarised): from 26 s (18 atoms, 90 k-points) to 1.8 min (18 atoms, 220 k-points) on 4 vCPUs (Intel Xeon), summing to 3.4 min.", "r²SCAN+U single point (54 atoms, 15 k-points, spin-polarised, cell with vacuum): 5 s on one H100 GPU.", "r²SCAN+U relaxation in a fixed cell, 6 runs (spin-polarised, cell with vacuum): from 27 s (54 atoms, 16 k-points, 4 steps) to 4.5 min (108 atoms, 12 k-points, 7 steps) on 16 vCPUs, summing to 15 min.", "r²SCAN+U single point, 9 runs (spin-polarised, cell with vacuum): from 19 s (54 atoms, 6 k-points) to 3.3 min (108 atoms, 15 k-points) on 16 vCPUs, summing to 13 min.", "r²SCAN+U single point, 2 runs (spin-polarised): 22 s (18 atoms, 75 k-points) and 40 s (36 atoms, 9 k-points, cell with vacuum) on 4 vCPUs (Intel Xeon).", "r²SCAN+U single point with band energies, 4 runs (spin-polarised, cell with vacuum): from 43 s (54 atoms, 25 k-points, bands at 24 k-points) to 13 min (108 atoms, 20 k-points, bands at 14 k-points) on 16 vCPUs, summing to 23 min.", "r²SCAN+U single point with band energies (18 atoms, 75 k-points, bands at 1 k-point, spin-polarised): 28 s on 4 vCPUs (Intel Xeon).", "HSE06 single point with band energies (18 atoms, 75 k-points, bands at 3 k-points, spin-polarised): 35 s on 16 vCPUs (AMD EPYC).", "HSE06 single point, 4 runs (spin-polarised, cell with vacuum): from 1.8 min (36 atoms, 9 k-points) to 11 min (72 atoms, 6 k-points) on 16 vCPUs (Intel Xeon), summing to 27 min.", "Together these used 25 vCPU-hours and 5 s of an H100.", "These runs were for 4 cuts of its faces together."]}}